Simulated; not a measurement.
{"formula": "K3Ta3O6(BO3)2", "space_group": "P-62m", "property": "refractive index and optical absorption", "method": {"name": "r²SCAN by independent particles, moved to HSE06's gap, without excitons, local fields, phonons or spin–orbit coupling", "program": "dft", "known_error": "In our tests on 54 crystals with direct gaps over 1.2 eV, it missed the refractive index measured below the gap by 3% on average, while Abbe numbers were about a quarter too high, and absorption near the edge was often only half the measured."}, "notes": ["The onsets share the error of HSE06's gap. In our tests on 35 oxides of early transition metals to which it gave over 4 eV, HSE06's gap was always wider than the measured one, mostly an edge of absorption, by 1.0 eV on average.", "The remaining notes are on the crystal's structure and ground state.", "In a wide-gap oxide of Ti, V, Nb, Ta, Mo or W, the gap in r²SCAN is typically 0 to 15% below the measured edge of absorption, by our tests."], "caution": "Some of these results are doubtful; see the notes after them.", "structure": {"cell": {"a": 8.804, "c": 3.904}, "sites": [["K", "3f", 0.4045, 0, 0], ["Ta", "3g", 0.7537, 0, 0.5], ["B", "2d", "1/3", "2/3", 0.5], ["O", "3f", 0.7367, 0, 0], ["O", "3g", 0.1802, 0, 0.5], ["O", "6k", 0.1879, 0.6846, 0.5]], "relaxed_in": "r²SCAN", "starting_structure": "a measured one from the Crystallography Open Database"}, "values": {"refractive_index_at_long_wavelengths": 1.91, "electronic_permittivity": 3.63, "refractive_index_at_589_nm": 1.95, "refractive_index_at_589_nm_by_polarisation": {"across c": 1.94, "along c": 1.97}, "birefringence_at_long_wavelengths": 0.031, "birefringence_at_589_nm": 0.038, "abbe_number": 30, "onset_of_direct_absorption_at_1_per_μm_eV": 5.01, "onset_above_band_gap_eV": 0.78, "onset_of_direct_absorption_at_10_per_μm_eV": 5.41, "direct_absorption_at_589_nm_per_μm": 0, "efficiency_of_an_ideal_solar_cell_0.5_μm_thick_by_direct_absorption_percent": 0.0}, "measured": ["The measured optical gap is 4.2 eV, at an unstated temperature, taken here to be of the form with space group P-62m (Kurihara et al., Chemistry Letters, 2006).", "A measured optical gap includes the effect of vibrations, which usually narrow it, by as much as 1 eV in the widest gaps. The exciton's binding lowers it too, and only some calculations include that. It can lie above a calculated one where the gap is indirect or forbidden, or where it is read from a Tauc plot, which depends on the kind of transition that is assumed."], "ground_state": {"method": "r²SCAN", "program": "dft", "energy_above_hull_meV_per_atom": 0, "magnetic_order": "none"}, "notes_on_the_results": {"notes": ["Every transition is moved up by 1.06 eV, which makes the least direct gap 4.39 eV, as in HSE06. The band gap in HSE06 is 4.23 eV, and without phonons nothing is absorbed between the two.", "The transition across r²SCAN's least direct gap, at Γ, is weak: its Kane energy 2|p|²/m is 0.24 eV, as a mean over polarisations (0.00 across c and 0.73 along c). The first transition at that point whose mean Kane energy is 1 eV or more lies 0.59 eV higher.", "Direct absorption that is under 1 per μm, but can still matter in a thick piece, begins at the least direct gap of 4.39 eV.", "Some polarisation reaches 1 per μm at 4.55 eV, but from 4.74 to 4.90 eV none does, and only at 5.01 eV do they all. By axis, it is first reached at 5.01 eV across c and 4.55 eV along c. In between, the strongest absorption falls back to 0.72 per μm, at 4.84 eV.", "Up to 11 eV, the mean ε₂, smoothed, has peaks of 5.8 at 6.1 eV and 6.7 at 7.2 eV.", "A weaker band lies below the main absorption, and the onset at 1 per μm may be either's."]}, "run_times": {"this_property": ["HSE06 single point with band energies (20 atoms, 45 k-points, bands at 4 k-points): 23 s on 16 vCPUs (AMD EPYC).", "r²SCAN single point with independent-particle optics, 2 runs (20 atoms, 112 k-points): 25 s (1 k-point for the optics, 46 empty bands) and 13 min (73 empty bands) on 4 vCPUs (AMD EPYC).", "Together these used 59 vCPU-minutes."]}}